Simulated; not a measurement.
{"property": "formation energy and charge levels of a defect in a 2D semiconductor or insulator", "host": "monolayer h-BN (honeycomb)", "formula": "BN", "defect": "Mg on a site of N", "symbol": "Mg_N", "series": ["Atoms on a site of N, in monolayer h-BN, with what is put in changing", "Monolayers with Mg on the site of an anion, with the host changing"], "method": "Plane-wave PAW DFT in our DFT code, on a free-standing monolayer that repeats only in its plane, with no symmetry and no vibrations. r²SCAN+rVV10 made 64 rough relaxations in a cell of 50 sites at one k-point, from different sites, remade bonds, random moves and net spins, and from the lowest neutral shapes among 120 relaxations in a learned potential. The search had no starts from the learned potential PET-MAD. In 3,051 other cases its starts gave a neutral form over 0.1 eV (4% of a typical gap) below the other first starts' in 1.0%, and such a form of another defect in 2.4%. That test covered only neutral states. r²SCAN+rVV10 relaxed the lowest few at each charge in the main cell of 162 sites at Γ, and HSE06, which has no dispersion here, relaxed the lowest few of those, and each charge's shape at the next. r²SCAN+rVV10 also tried HSE06's lowest. rev-vdW-DF2 relaxed only r²SCAN+rVV10's lowest, or failing that HSE06's. Each of these three functionals has its own lattice, which is held. Forces were brought under 0.025 eV/Å. The charges from −2 to +2 were tried. The screened hybrid is a single point on HSE06's structure. It is r²SCAN with a share of exact exchange that follows the sheet's calculated screening, from 18% at short range to 100% at long range. Spin–orbit coupling is only in the values that name it, which are single points with any moment along the normal. Each listed charge's lowest state in the main cell was tested by our DFT code's search for lower electronic states. A charged cell is corrected to a lone defect by our own form of the dielectric-slab correction (after Komsa and others, Phys. Rev. X 4, 031044), with r²SCAN+rVV10's static polarisabilities and the far atoms' potentials.", "lab_check_and_known_error": "This kind missed its lab check for levels, sites and ionisation energies, and passed it for the type of doping. The levels were measured by tunnelling in Mo and W dichalcogenides on substrates, while these sheets are free, and are themselves uncertain by 0.1 to 0.35 eV. With spin–orbit shifts added, HSE06's one-electron levels missed 21 measured depths by 0.30 eV on average (14% of the gap, against a mark of 10%), mostly by being shallower, and ordered 87% of clearly different pairs rightly. Its charge transition levels missed 12 by 0.29 eV (15%), the screened hybrid's by 0.27 (14%), and both ordered only 55% rightly. HSE06 had the measured type of doping in 24 of 26 cases, and the site, shape or spin in 10 of 14, some of them measured on thicker crystals, and two hosts' ionisation energies missed by 3% on average. Before doubtful measurements were set aside those were 25 of 29, 10 of 15 and, for three hosts, 6%. No formation energy was checked against a measurement. In r²SCAN+rVV10, and mostly in Mo and W dichalcogenides, a cell about twice as large moved formation energies and levels by 0.02 eV on average (under 1% of the mean energy or gap), though a shallow carrier's can move by 0.2. In that functional VASP repeated 49 formation energies to 0.02 eV on average (0.7% of their mean size), and 99 levels to under 0.01 eV (0.3% of the gap). In 59 cases from across this kind, a search with three times the starts found an HSE06 state that was over 0.1 eV lower (4% of a typical gap) at 10 of 195 charges, by up to 0.85 eV, though at none in a Mo or W dichalcogenide.", "definitions": "A defect counts as named while its guests stay near their sites and no other atom leaves its own by most of a bond. Other defects of the same atoms, such as swaps, weren't searched in full. Charge transition levels are thermodynamic, between the lowest shapes and spins found at each charge, and include the weakly screened energy of charging a sheet in vacuum. Of the band gaps, only the screened hybrid's and G₀W₀'s have that energy too, so a level just beyond another method's edge (a negative depth) can be inside a free sheet's gap. The screened hybrid's depths can be a few tenths of an eV too large, as its gap is mostly wider than G₀W₀'s and lacks spin–orbit coupling. A substrate or a dielectric would narrow the gap, and make donors and acceptors shallower. A carrier spreads over the cell if its mean weight on the outer half of the atoms is over 60% of that on all. A charge that is only such a carrier isn't counted, and a method that doesn't hold a charge has no value for its levels. A defect that is positive at mid-gap acts as a donor, and one that is negative as an acceptor, while a neutral one may still be a deep trap. There two charges are given where a level lies within 0.1 eV, and a neutral defect's spread carrier counts as given up. The screening length is 2π times the in-plane polarisability. One-electron levels are Kohn–Sham eigenvalues above that method's valence band, aligned by the far atoms with no charge correction. They're among the ten bands on either side of the last filled one, less those that spread over the cell. Without spin or spin–orbit coupling each holds two electrons. HSE06's solid reservoirs have r²SCAN+rVV10's cells, which are scaled to its own minimum unless they hold layers, chains or molecules. In a limit that is rich in one of the host's elements, the monolayer sets the other's, and no further compound is considered. A method in which the monolayer is unstable against its elements has no such limits. Heights count from the bent sheet, and nearest atoms are in Å from the defect's middle, with z along the normal. Moments are Hirshfeld's. A small v is a vacancy.", "notes": ["The bottom of this sheet's conduction band is a weakly bound state near the vacuum level, so depths from it are less sure.", "At the charge +2 the atoms ended as another defect than HSE06's, or didn't settle, in rev-vdW-DF2, so those values are left out.", "At the charge +1 the atoms ended in HSE06 as another defect than when neutral, or didn't settle, so the levels and the stable charges leave it out.", "In r²SCAN+rVV10 the level to the charge -2 lies well inside the conduction band, and isn't listed.", "The charge +3 wasn't tried, and may be stable too."], "host_values": {"lattice_constants_Å": {"HSE06": [2.495], "r²SCAN+rVV10": [2.499], "rev-vdW-DF2": [2.509]}, "bonds_in_HSE06_Å": {"B–N": [1.44]}, "band_gap_eV": {"HSE06": 5.67, "screened hybrid": 7.72, "r²SCAN+rVV10": 5.21, "rev-vdW-DF2": 4.36, "r²SCAN+rVV10 with spin–orbit coupling": 5.21, "G₀W₀ from r²SCAN, on HSE06's structure": 7.34}, "valence_band_from_the_vacuum_eV": {"HSE06": -6.57, "screened hybrid": -7.85, "r²SCAN+rVV10": -6.04, "rev-vdW-DF2": -5.97, "r²SCAN+rVV10 with spin–orbit coupling": -6.04}, "static_screening_length_in_r²SCAN+rVV10_Å": 8.6, "formation_energy_eV_per_formula_unit": {"HSE06": -2.67, "r²SCAN+rVV10": -2.69, "rev-vdW-DF2": -2.55}}, "formation_energy_when_neutral_eV": {"from hcp Mg and N₂ gas": {"HSE06": 9.04, "r²SCAN+rVV10": 9.1, "rev-vdW-DF2": 8.48}, "on the two limits": "They are lower bounds, since a guest's own compounds with the host's elements may form first, which can raise them by several eV.", "B-rich, with Mg from hcp Mg": {"HSE06": 6.37, "r²SCAN+rVV10": 6.41, "rev-vdW-DF2": 5.93}, "N-rich, with Mg from hcp Mg": {"HSE06": 9.04, "r²SCAN+rVV10": 9.1, "rev-vdW-DF2": 8.48}}, "charge_with_the_Fermi_level_at_mid_gap": {}, "charges_stable_within_the_gap": {"HSE06": [2, 0, -1], "screened hybrid": [2, 0, -1]}, "charge_transition_levels": [{"transition": "(+2/0)", "caution": "Some of these results are doubtful; see the notes after them.", "from_the_vacuum_eV": {"HSE06": -6.14, "screened hybrid": -6.18, "r²SCAN+rVV10": -6.05, "r²SCAN+rVV10 with spin–orbit coupling": -6.05}, "above_the_valence_band_eV": {"HSE06": 0.43, "screened hybrid": 1.67, "r²SCAN+rVV10": 0.0, "r²SCAN+rVV10 with spin–orbit coupling": 0.0}, "below_the_conduction_band_eV": {"HSE06": 5.24, "screened hybrid": 6.05, "r²SCAN+rVV10": 5.21, "r²SCAN+rVV10 with spin–orbit coupling": 5.21}, "notes_on_the_results": {"caution": ["At the charge +2 the same atoms were 1.0 eV lower as another defect, in HSE06, which isn't counted. The charge +1 is left out, and may be lower than both at this level, which therefore doesn't show a negative U."]}}, {"transition": "(0/-1)", "from_the_vacuum_eV": {"HSE06": -1.81, "screened hybrid": -1.68, "r²SCAN+rVV10": -1.81, "rev-vdW-DF2": -2.18, "r²SCAN+rVV10 with spin–orbit coupling": -1.81}, "above_the_valence_band_eV": {"HSE06": 4.76, "screened hybrid": 6.17, "r²SCAN+rVV10": 4.23, "rev-vdW-DF2": 3.8, "r²SCAN+rVV10 with spin–orbit coupling": 4.23}, "below_the_conduction_band_eV": {"HSE06": 0.91, "screened hybrid": 1.55, "r²SCAN+rVV10": 0.97, "rev-vdW-DF2": 0.57, "r²SCAN+rVV10 with spin–orbit coupling": 0.97}}], "agreement_of_the_methods": "HSE06, r²SCAN+rVV10 and rev-vdW-DF2 agree on the sign of the formation energy from the elements, and span 0.62 eV, or 7% of the largest. From the vacuum, the 3 functionals' (+2/0) levels span 0.13 eV, or 2% of HSE06's gap. From the vacuum, the 4 functionals' (0/-1) levels span 0.50 eV, or 9% of HSE06's gap.", "states": [{"charge": 2, "method": "HSE06", "net_spin_μB": 1, "structure": "One Mg lies 2.39 Å along the normal from a site of N, with 3 B at 2.80 and 2.83 (×2) Å. The sheet bends by 0.1 Å across the cell.", "largest_moments_μB": ["Mg 0.74"], "Bader_charges_e": ["Mg +0.99"], "one_electron_levels_in_the_gap_eV": {"HSE06": ["2.41: up, empty, 55% on B, 27% on Mg, 18% on N", "2.57 (×2): up, empty, 43% on B, 38% on Mg, 19% on N", "4.11 (×2): up, empty, 53% on B, 33% on Mg, 14% on N", "4.86 (×2): up, empty, 66% on B, 24% on N, 10% on Mg", "5.10: up, empty, 41% on B, 36% on Mg, 22% on N", "5.38 (×2): up, empty, 71% on B, 27% on N", "0.80: down, empty, 62% on Mg, 24% on B, 15% on N", "2.92 (×2): down, empty, 56% on B, 26% on Mg, 18% on N", "2.94: down, empty, 58% on B, 22% on Mg, 20% on N", "4.63 (×2): down, empty, 60% on B, 20% on Mg, 19% on N", "5.03 (×2): down, empty, 55% on B, 24% on N, 22% on Mg", "5.41 (×2): down, empty, 68% on B, 28% on N"], "r²SCAN+rVV10 with spin–orbit coupling": ["0.48: empty", "1.78 (×3): empty", "2.17 (×2): empty", "2.25: empty", "3.39 (×2): empty", "3.91 (×2): empty", "4.15 (×2): empty", "4.32 (×2): empty", "4.56: empty", "4.66 (×4): empty"]}, "charge_correction_eV": 3.74, "nearest_atoms": ["Mg -0.01 0.01 2.51", "B -1.29 0.73 0.13", "B 1.30 0.73 0.13", "B 0.01 -1.51 0.13", "N 2.48 -0.02 0.13", "N -2.46 -0.02 0.12", "N -1.22 2.13 0.14", "N 1.25 -2.15 0.13", "N -1.23 -2.15 0.13", "N 1.24 2.13 0.14", "B 2.53 -1.47 0.10", "B -2.51 -1.47 0.09", "B 0.01 2.89 0.11"]}, {"charge": 0, "method": "HSE06", "net_spin_μB": 1, "structure": "One Mg lies 2.67 Å from the sheet's middle plane, in line with a site of N along the normal, with 1 B at 2.42 Å. A site of N is empty, and around it B–B is 2.07 and 2.65 (×2) Å, against 2.50 Å in the perfect sheet. The sheet bends by 0.4 Å across the cell.", "largest_moments_μB": ["Mg 0.63", "B 0.20"], "Bader_charges_e": ["Mg +0.55"], "one_electron_levels_in_the_gap_eV": {"HSE06": ["0.93: up, filled, 42% on Mg, 37% on B, 21% on N", "2.68: up, filled, 60% on Mg, 32% on B, 8% on N", "4.65: up, empty, 56% on B, 24% on Mg, 20% on N", "5.29: up, empty, 62% on Mg, 20% on B, 18% on N", "1.46: down, filled, 41% on Mg, 40% on B, 19% on N", "4.26: down, empty, 52% on Mg, 38% on B, 10% on N", "4.87: down, empty, 52% on B, 28% on Mg, 20% on N", "5.61: down, empty, 46% on Mg, 29% on B, 25% on N"], "r²SCAN+rVV10 with spin–orbit coupling": ["0.82: filled", "1.27: filled", "2.30: filled", "3.61: empty", "3.88: empty", "4.16: empty", "4.53: empty", "4.97: empty", "5.06: empty"]}, "nearest_atoms": ["Mg 0.09 0.05 2.88", "B -0.21 -1.32 -0.02", "B -1.24 0.48 -0.02", "B 1.24 0.72 0.86", "N -1.25 1.97 0.01", "N 1.08 -2.07 0.01", "N -2.57 -0.09 0.05", "N -1.36 -2.18 0.05", "N 2.42 -0.03 0.46", "N 1.19 2.11 0.46", "B 2.38 -1.43 0.18", "B -0.05 2.77 0.18", "B -2.63 -1.52 0.05"]}, {"charge": -1, "method": "HSE06", "net_spin_μB": 0, "structure": "One Mg lies 2.89 Å from the sheet's middle plane, in line with a site of N along the normal, with 1 B at 2.65 Å. A site of N is empty, and around it B–B is 1.94 and 2.41 (×2) Å, against 2.50 Å in the perfect sheet. The sheet bends by 0.5 Å across the cell.", "Bader_charges_e": ["Mg +0.10"], "one_electron_levels_in_the_gap_eV": {"HSE06": ["0.40: filled, 86% on N, 14% on B", "2.25: filled, 42% on Mg, 41% on B, 17% on N", "3.95: filled, 53% on Mg, 38% on B, 9% on N"], "r²SCAN+rVV10 with spin–orbit coupling": ["0.41 (×2): filled", "2.00 (×2): filled", "3.58 (×2): filled", "5.03 (×2): empty"]}, "charge_correction_eV": 1.05, "nearest_atoms": ["Mg 0.07 0.03 2.97", "B -0.18 -1.21 -0.17", "B -1.15 0.46 -0.17", "B 1.11 0.65 0.62", "N -1.23 1.99 -0.22", "N 1.10 -2.04 -0.22", "N -1.32 -2.13 0.14", "N -2.52 -0.06 0.13", "N 1.16 2.09 0.33", "N 2.39 -0.03 0.33", "B -0.05 2.79 0.01", "B 2.38 -1.42 0.01", "B -2.58 -1.48 0.22"]}], "run_times": ["r²SCAN+rVV10 single point in our DFT code (50 atoms): 9 s on 4 vCPUs (AMD EPYC).", "r²SCAN+rVV10 rough relaxations of the search, up to eight in turn, in our DFT code, 16 runs (50 atoms): 46 to 5,075 s each on 4 vCPUs (AMD EPYC 9755).", "relaxations with a learned potential, and not DFT (50 atoms): 9 s on one shared H100.", "r²SCAN+rVV10 single point in our DFT code, 6 runs (162 atoms): 28 to 150 s each on 16 vCPUs (AMD EPYC, AMD EPYC 9755).", "r²SCAN+rVV10 relaxation in our DFT code, 7 runs (162 atoms): 220 to 2,430 s each on 16 vCPUs (AMD EPYC 9755, Intel Xeon 6975P-C).", "HSE06 single point in our DFT code (162 atoms): 16 s on one H200.", "HSE06 relaxation in our DFT code, 13 runs (162 atoms): 19 to 94 s each on one H100.", "HSE06 search for a lower electronic state in our DFT code, 4 runs (162 atoms): 34 to 43 s each on one H100.", "r²SCAN+rVV10 search for a lower electronic state in our DFT code, 4 runs (162 atoms): 246 to 308 s each on 16 vCPUs (AMD EPYC 9755, Intel Xeon 6975P-C).", "screened hybrid single point in our DFT code (162 atoms): 33 s on one H200.", "screened hybrid single point with a search for a lower electronic state in our DFT code, 4 runs (162 atoms): 46 to 93 s each on one H100.", "rev-vdW-DF2 single point in our DFT code (162 atoms): 27 s on 16 vCPUs (AMD EPYC).", "rev-vdW-DF2 relaxation with a search for a lower electronic state in our DFT code, 4 runs (162 atoms): 161 to 2,816 s each on 16 vCPUs (AMD EPYC 9755).", "r²SCAN+rVV10 spin–orbit single point in our DFT code (162 atoms): 14 s on one H200.", "r²SCAN+rVV10 spin–orbit single point with a search for a lower electronic state in our DFT code, 4 runs (162 atoms): 11 to 28 s each on one H100."]}